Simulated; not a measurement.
{"formula": "BaYMn2O5", "space_group": "P4/nmm", "property": "pair of antisites", "of": {"defect": "Mn and Y on each other's sites", "charge": 0}, "method": {"name": "r²SCAN+U (U = 1.7 eV on Mn) supercell, relaxed in a fixed cell", "program": "dft", "known_error": "It wasn't checked against measurement; in our tests larger cells changed it by up to 0.52 eV, and may change it by more where the two atoms aren't neighbours or leave their sites."}, "notes": ["Two nearby atoms of unlike elements, from among Ba, Mn and Y, were exchanged in an antiferromagnetic supercell of 72 atoms that repeats every 10.9 Å, and all atoms were relaxed in the fixed cell.", "An element's sites are numbered in the order in which the structure lists them.", "The remaining notes are on the crystal's structure and ground state.", "r²SCAN+U can choose the wrong magnetic order, or give one to a crystal that really has none."], "caution": "Some of these results are doubtful; see the notes after them.", "structure": {"origin_choice": 2, "cell": {"a": 5.564, "c": 7.611}, "sites": [["Ba", "2a", 0.75, 0.25, 0], ["Y", "2b", 0.75, 0.25, 0.5], ["Mn", "2c", 0.25, 0.25, 0.2604], ["Mn", "2c", 0.25, 0.25, 0.7253], ["O", "2c", 0.25, 0.25, 0.9952], ["O", "8j", 0.0063, 0.0063, 0.6841]], "relaxed_in": "r²SCAN+U (U = 1.7 eV on Mn)", "starting_structure": "a measured one from the Crystallography Open Database"}, "values": {"energy_to_exchange_two_nearby_atoms_eV": 2.22}, "ground_state": {"method": "r²SCAN+U", "program": "dft", "energy_above_hull_meV_per_atom": 0, "magnetic_order": "antiferromagnetic", "kind_of_order_is_decided_in_this_method": false}, "notes_on_the_results": {"notes": ["The cheapest pair is Mn1–Y (3.33 Å), whose exchange takes 2.22 eV.", "The mean distance to the atoms that were nearest to each site goes from 2.05 to 2.14 Å with Y on Mn1's site (5 O) and from 2.42 to 2.46 Å with Mn on Y's site (8 O, which end at 2.29 to 2.83 Å). Those atoms are each site's nearest before the swap, and needn't be so afterwards.", "The exchanged atoms' moments: Mn +4.4 μB, against +3.9 on its own site. Each is counted in a sphere whose size follows the atom's shortest bond, so part of a change can come from that.", "With a U, electrons can settle in several states. Those beside the swap weren't fully searched, and no start moved an electron between atoms, so a lower state may have been missed.", "A learned potential (PET-OMat) gave DFT its first guesses. It finds the crystal itself ready to distort, which may be its own error, so it didn't look for other minima, and one may be lower. Also relaxed: Mn2–Y (3.27 Å), 0.26 eV higher; Ba–Y (3.81 Å), 0.56 eV higher. That comparison is only on the relaxation's coarser k-points. Further pairs were relaxed only with that potential, which puts Ba–Mn1 (3.42 Å) and Ba–Mn2 (3.48 Å) higher, though it can misrank them.", "The remaining notes are on the crystal's structure and ground state.", "The Mn ions lie on a symmetry axis and, by a rough count from the net moment, may have their d level partly filled, and no run started from a Jahn–Teller distortion that alternates from ion to ion. So r²SCAN+U could have missed a gap that needs such a distortion, or an order of the orbitals or charges.", "The crystal comes out as a metal with its U, which suits insulators: a U favours moments, and an order of charges or orbitals that would open a gap can be missed."]}, "run_times": {"this_property": ["The learned potential PET-OMat, relaxations of a supercell with an antisite pair (72 atoms, 5 defect positions): 49 s on 16 vCPUs (AMD EPYC).", "r²SCAN+U relaxation in a fixed cell, 4 runs (72 atoms, 16 k-points, spin-polarised): from 67 s (5 steps) to 2.2 min (7 steps) on 16 vCPUs (AMD EPYC), summing to 6.8 min.", "r²SCAN+U single point, 4 runs (spin-polarised): from 30 s (18 atoms, 576 k-points) to 6.5 min (72 atoms, 144 k-points) on 16 vCPUs (AMD EPYC), summing to 9.0 min.", "r²SCAN+U single point (18 atoms, 64 k-points, spin-polarised): 19 s on 4 vCPUs (AMD EPYC).", "Together these used 4.5 vCPU-hours.", "Its runs, timed or not, include those on the perfect crystal."]}}